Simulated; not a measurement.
{"formula": "Sr3TiO5", "space_group": "I4/mcm", "property": "phonon spectrum", "method": {"name": "harmonic phonons by finite displacements in r²SCAN", "program": "Our DFT code for the forces and phonopy 4.13 for the interpolation, with our own scripts for the force constants and sums", "known_error": "In our tests of r²SCAN, 11 of 136 crystals with a measured structure had an imaginary mode, and in 7 crystals whose lowest mode was at 20i to 73i cm⁻¹, VASP's lay within 9 cm⁻¹ of it."}, "notes": ["The force constants are from frozen waves at 4 distinct wavevectors, on a superlattice that is at least 13 Å across.", "The LO–TO splitting is from Born charges and ε∞ found by perturbation theory in our DFT code with r²SCAN.", "The optical frequencies at Γ are without the shift of the longitudinal modes.", "The zone's boundary is listed only where a wave doubles the cell.", "The dispersion's lines are in the reciprocal axes of the conventional cell, and run from Γ up to the wave that doubles the primitive cell. A point with * is interpolated, which is least sure for the lowest branches, and can make a real mode imaginary. At ζ = 0 the longitudinal modes have their shift for that direction.", "A negative frequency is an imaginary one.", "Wavevectors q are in the reciprocal axes of the conventional cell.", "The remaining notes are on the crystal's structure and ground state.", "In a wide-gap oxide of Ti, V, Nb, Ta, Mo or W, the gap in r²SCAN is typically 0 to 15% below the measured edge of absorption, by our tests."], "caution": "Some of these results are doubtful; see the notes after them.", "structure": {"cell": {"a": 6.897, "c": 11.448}, "sites": [["Sr", "4a", 0, 0, 0.25], ["Sr", "8h", 0.1791, 0.6791, 0], ["Ti", "4b", 0, 0.5, 0.25], ["O", "4c", 0, 0, 0], ["O", "16l", 0.1453, 0.6453, 0.3474]], "relaxed_in": "r²SCAN", "starting_structure": "a calculated one from the Alexandria database"}, "values": {"has_imaginary_modes": true, "most_imaginary_frequency_cm-1": -131, "most_imaginary_at": "q = (0, 0, 1)", "highest_frequency_cm-1": 848, "optical_frequencies_at_gamma_cm-1": [-80, -38, 57, 57, 86, 90, 90, 103, 103, 108, 112, 113, 113, 128, 143, 145, 145, 148, 160, 160, 168, 172, 172, 181, 183, 183, 214, 239, 244, 256, 269, 302, 302, 305, 305, 343, 343, 344, 357, 367, 400, 407, 407, 750, 750, 750, 750, 751, 752, 800, 803], "highest_longitudinal_frequency_at_gamma_cm-1": 847, "frequencies_at_zone_boundary_cm-1": {"q = (0, 0, 1)": [-131, -52, -52, -18, 79, 79, 81, 85, 95, 95, 98, 98, 123, 123, 125, 125, 129, 134, 139, 151, 167, 167, 172, 177, 177, 193, 193, 202, 219, 224, 249, 268, 273, 287, 287, 301, 330, 330, 331, 334, 349, 349, 370, 377, 377, 381, 729, 729, 744, 778, 778, 804, 813, 848], "q = (1/2, 1/2, 0)": [-82, -53, -32, 24, 40, 67, 84, 90, 96, 98, 106, 116, 116, 119, 124, 128, 133, 136, 140, 141, 150, 166, 169, 176, 188, 195, 205, 207, 214, 224, 225, 228, 256, 271, 294, 303, 317, 332, 333, 349, 352, 354, 359, 368, 385, 434, 728, 748, 756, 757, 773, 799, 804, 818], "q = (1/2, 0, 1/2)": [-47, -47, 48, 48, 73, 73, 81, 81, 91, 91, 102, 102, 116, 116, 124, 124, 131, 131, 144, 144, 147, 147, 166, 166, 188, 188, 190, 190, 220, 220, 234, 234, 284, 284, 308, 308, 324, 324, 330, 330, 363, 363, 373, 373, 389, 389, 741, 741, 758, 758, 792, 792, 809, 809]}, "dispersion_cm-1": {"(ζ, 0, 0)": {"ζ = 0": [-80, -38, 0, 0, 0, 57, 58, 86, 90, 90, 103, 108, 112, 113, 113, 119, 128, 143, 145, 148, 160, 160, 162, 168, 172, 181, 183, 183, 213, 225, 239, 244, 255, 269, 302, 302, 305, 343, 343, 344, 357, 367, 381, 400, 407, 412, 750, 750, 750, 751, 752, 800, 803, 821], "ζ = 1/2*": [-90, 35, 45, 61, 66, 73, 80, 83, 93, 94, 99, 100, 122, 123, 124, 124, 130, 138, 141, 142, 144, 151, 152, 169, 171, 182, 207, 209, 216, 217, 233, 236, 275, 294, 304, 305, 319, 325, 331, 336, 364, 366, 366, 379, 386, 392, 737, 746, 749, 763, 791, 794, 804, 814], "ζ = 1": [-131, -52, -52, -18, 79, 79, 81, 85, 95, 95, 98, 98, 123, 123, 125, 125, 129, 134, 139, 151, 167, 167, 172, 177, 177, 193, 193, 202, 219, 224, 249, 268, 273, 287, 287, 301, 330, 330, 331, 334, 349, 349, 370, 377, 377, 381, 729, 729, 744, 778, 778, 804, 813, 848]}, "(ζ, ζ, 0)": {"ζ = 0": [-80, -38, 0, 0, 0, 57, 58, 86, 90, 90, 103, 108, 112, 113, 113, 119, 128, 143, 145, 148, 160, 160, 162, 168, 172, 181, 183, 183, 213, 225, 239, 244, 255, 269, 302, 302, 305, 343, 343, 344, 357, 367, 381, 400, 407, 412, 750, 750, 750, 751, 752, 800, 803, 821], "ζ = 1/4*": [-78, -19, 49, 52, 52, 71, 79, 84, 93, 93, 99, 99, 104, 105, 125, 132, 137, 142, 142, 143, 143, 155, 156, 162, 186, 187, 197, 202, 223, 224, 225, 232, 240, 284, 304, 310, 320, 322, 330, 341, 359, 362, 369, 385, 401, 423, 739, 751, 753, 753, 763, 797, 803, 821], "ζ = 1/2": [-82, -53, -32, 24, 40, 67, 84, 90, 96, 98, 106, 116, 116, 119, 124, 128, 133, 136, 140, 141, 150, 166, 169, 176, 188, 195, 205, 207, 214, 224, 225, 228, 256, 271, 294, 303, 317, 332, 333, 349, 352, 354, 359, 368, 385, 434, 728, 748, 756, 757, 773, 799, 804, 818]}, "(0, 0, ζ)": {"ζ = 0": [-38, 0, 0, 0, 57, 57, 68, 86, 90, 90, 103, 103, 108, 112, 113, 113, 128, 143, 145, 145, 148, 160, 160, 168, 172, 172, 183, 183, 191, 239, 244, 255, 269, 302, 302, 305, 305, 325, 343, 343, 344, 357, 367, 400, 407, 407, 750, 750, 750, 750, 751, 800, 803, 847], "ζ = 1/2*": [-78, -28, -19, -19, 52, 52, 68, 85, 89, 89, 97, 104, 104, 117, 117, 120, 141, 146, 146, 150, 154, 154, 162, 177, 177, 181, 190, 190, 204, 235, 251, 252, 283, 294, 294, 302, 312, 312, 337, 348, 348, 348, 376, 387, 394, 394, 734, 734, 748, 769, 769, 802, 808, 848], "ζ = 1": [-131, -52, -52, -18, 79, 79, 81, 85, 95, 95, 98, 98, 123, 123, 125, 125, 129, 134, 139, 151, 167, 167, 172, 177, 177, 193, 193, 202, 219, 224, 249, 268, 273, 287, 287, 301, 330, 330, 331, 334, 349, 349, 370, 377, 377, 381, 729, 729, 744, 778, 778, 804, 813, 848]}}, "density_of_states": {"bin_width_cm-1": 50, "percent_of_modes": [3, 12, 18, 13, 9, 5, 10, 10, 1, 0, 0, 0, 0, 0, 4, 6, 4], "percent_imaginary": 3.8}, "mean_frequency_cm-1": null, "zero_point_energy_meV_per_atom": null, "vibrational_entropy_J_per_K_mol_atoms": null, "isochoric_heat_capacity_J_per_K_mol_atoms": null}, "ground_state": {"method": "r²SCAN", "program": "our DFT code", "energy_above_hull_meV_per_atom": 64, "magnetic_order": "none"}, "notes_on_the_results": {"notes": ["There are imaginary modes at 4 of the 4 wavevectors that were calculated. The lowest calculated mode is 131i cm⁻¹ at the zone-boundary point q = (0, 0, 1). It has 94% of its kinetic energy on O. O moves furthest. So the crystal would distort at 0 K, unless zero-point motion prevents it. Heat can make such a structure stable, which harmonic phonons can't show.", "The sums over the modes don't count as values, since they need every mode to be real. With every imaginary mode, which is 3.8% of all, taken as a real one of the same size, the sums over the zone give a mean frequency of 280 cm⁻¹, a zero-point energy of 52.1 meV per atom, and at 298 K an entropy of 28.3 and a heat capacity of 20.7 J/(K·mol of atoms). The lowest gap in the spectrum runs from 434 to 728 cm⁻¹."]}, "run_times": {"this_property": ["Our DFT code, r²SCAN single point (18 atoms, 4×4×4 k-mesh): 15 s on 4 vCPUs (AMD EPYC).", "Our DFT code, r²SCAN single point, 41 runs: from 10 s (18 atoms, 4×4×4 k-mesh) to 52 s (36 atoms, 32 k-points) on 16 vCPUs (AMD EPYC), summing to 18 min.", "Our DFT code, r²SCAN DFPT permittivity and Born charges with their ground state (18 atoms, 32 k-points, further k-points of its own for the field's response): 13 s on 16 vCPUs (AMD EPYC).", "phonopy, phonon spectrum and thermal properties from given force constants (18 atoms): 3 s on 4 vCPUs (AMD EPYC).", "phonopy, phonon density of states from given force constants (18 atoms): 2 s on 4 vCPUs (AMD EPYC).", "phonopy, phonon dispersion from given force constants (18 atoms): 1 s on 4 vCPUs (AMD EPYC).", "Together these used 4.9 vCPU-hours."]}}